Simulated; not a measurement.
{"formula": "Tb3CuSiSe7", "space_group": "P6_3", "property": "point defect", "of": {"defect": "Co on Cu's site"}, "method": {"name": "HSE06 supercell at one k-point, with the atoms held where r²SCAN left them after a search in PBEsol, and corrected for its size", "program": "VASP 6.6.1, with our DFT code for the band gap and the permittivities, and pydefect 0.10.1 for the correction", "known_error": "Twelve levels of V to Ni in five semiconductors, none an oxide or halide, lay 0.2 eV too near the valence band on average and up to 0.75."}, "notes": ["Charges from +4 to −2 were calculated, in a supercell of 48 atoms whose images lie 10.3 Å apart. There, at one mean-value k-point, away from Γ, VASP relaxed 37 defect structures with PBEsol, and then, with r²SCAN, the best at each charge that the defect held. A relaxation stops, often at its first step in the second functional, once it is predicted to gain under 4 meV more in the first or 8 meV in the second, and that gain is counted. One that runs out of steps may have up to 50 meV left. The size correction (after Kumagai and Oba) uses a static permittivity of 15.8 to 17.4 by axis.", "Where Co has a partly filled d or f shell, its levels are less sure, since its structures and spins come from semilocal functionals, and a hybrid too can misplace such a shell.", "Only the nearest neighbours are listed, so longer bonds may be left out.", "The remaining notes are on the crystal's structure and ground state.", "Tb is calculated as trivalent, with its 4f electrons held in the core, so their moment and levels are left out. Its PAW file is pslibrary's, regenerated with an added f projector that was set by agreement with VASP.", "r²SCAN puts Cu's and Ag's filled d levels too high, so such a compound's gap is typically 0.6 to 1.1 eV too narrow, and can close."], "structure": {"cell": {"a": 10.329, "c": 6.017}, "sites": [["Tb", "6c", 0.1328, 0.3562, 0], ["Cu", "2a", 0, 0, 0.452], ["Si", "2b", "1/3", "2/3", 0.5903], ["Se", "2b", "1/3", "2/3", 0.2162], ["Se", "6c", 0.0985, 0.2595, 0.468], ["Se", "6c", 0.1017, 0.5794, 0.7425]], "relaxed_in": "r²SCAN", "starting_structure": "a calculated one from the Materials Project"}, "values": {"host_band_gap_eV": 2.35, "stable_charges": [1, 0], "transition_levels": [{"charges": "+1/0", "above_valence_band_eV": 1.1, "below_conduction_band_eV": 1.26}]}, "ground_state": {"method": "r²SCAN", "program": "our DFT code", "energy_above_hull_meV_per_atom": 0, "magnetic_order_without_4f_moments": "none"}, "notes_on_the_results": {"notes": ["VASP then ran HSE06 on five of the defect's structures and on the perfect cell, with the atoms held. Those are the states that were stable in r²SCAN or might become so, with any other spin that lay lowest in PBEsol but that neither of the two could hold, and the hybrid hasn't tested any other charge. The valence-band top is the perfect cell's highest level, moved by r²SCAN's step from its k-point to the true top, and the gap of 2.4 eV is HSE06's by our DFT code. The 4f electrons of Tb are held in the core, so any band edge, level or trapping that they would bring is left out.", "As the Fermi level rises through the gap, the defect's charge goes from +1 to 0. (+1/0) lies 1.10 eV above the valence-band top and 1.26 eV below the conduction-band bottom. No negative state was found to be stable in the gap (though the crossing (0/−1) lies only 0.35 eV inside the conduction band).", "Counting from the valence-band top, the study from r²SCAN's energies, in the same gap, has (+1/0) at 0.92 eV; (0/−1) at 2.35 eV.", "At a charge of +1, with three unpaired electrons and 90% of the atoms' spin on one Co, it has 3 Se at 2.42 Å and 1 Cu at 2.52 Å, where Cu had 3 Se at 2.35 Å, and lies 0.8 Å off the site. At a charge of 0, with two unpaired electrons and 97% of the atoms' spin on one Co, it has 3 Se at 2.40 Å and 1 Cu at 2.59 Å, where Cu had 3 Se at 2.35 Å, and lies 0.5 Å off the site."]}, "run_times": {"this_property": ["Our DFT code, r²SCAN single point (24 atoms, 36 k-points): 37 s on 4 vCPUs (Intel Xeon).", "Our DFT code, HSE06 single point with band energies (24 atoms, 36 k-points, bands at 2 k-points): 7.5 min on 32 vCPUs (Intel Xeon).", "Our DFT code, r²SCAN single point with band energies (24 atoms, 45 k-points, bands at 4 k-points): 41 s on 4 vCPUs (Intel Xeon).", "Our DFT code, r²SCAN DFPT Γ-point phonons, permittivity and Born charges with their ground state (24 atoms, 45 k-points, 288-point k-mesh for the field's response in a reduced basis): 69 min on 16 vCPUs (AMD EPYC).", "pydefect, finite-size charge corrections, 44 runs: 2 to 4 s each on 4 vCPUs (AMD EPYC), summing to 1.7 min.", "Its runs, timed or not, include those on the perfect crystal, and the semilocal search for the defect's structures."]}}